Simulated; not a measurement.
{"formula": "Ag2NbF8", "space_group": "C2/m", "property": "magnetic moments under pressure", "method": {"name": "r²SCAN+rVV10, from cells of slightly less and more volume with the shape and atoms relaxed, at 0 K", "program": "dft", "known_error": "In our tests of r²SCAN on three strongly magnetic metals, the net moment's fall with pressure was within 12% of the measured one in two of them, but three times too small in YFe₂, and in 29 crystals whose d ln m/d ln V was 1 or more, another meta-GGA found no magnetic order in half, and typically differed by a factor of two in the rest."}, "notes": ["The remaining notes are on the crystal's structure and ground state.", "Without a U, r²SCAN+rVV10 can turn an insulating oxide or halide with moments into a metal.", "r²SCAN+rVV10 can give a metal moments that are too large, or that the real one lacks, and can choose the wrong order."], "caution": "Some of these results are doubtful; see the notes after them.", "structure": {"cell": {"a": 9.526, "b": 7.66, "c": 4.448, "beta": 104.84}, "sites": [["Ag", "4i", 0.3638, 0, 0.6803], ["Nb", "2a", 0, 0, 0], ["F", "4i", 0.1262, 0, 0.7317], ["F", "4i", 0.3923, 0, 0.2004], ["F", "8j", 0.1188, 0.1778, 0.2365]], "relaxed_in": "r²SCAN+rVV10", "starting_structure": "a calculated one from the Alexandria database"}, "values": {"log_moment_slope_with_log_volume": 0.14, "hydrostatic_bulk_modulus_GPa": 40.2}, "ground_state": {"method": "r²SCAN+rVV10", "program": "dft", "energy_above_hull_meV_per_atom": 41, "magnetic_order": "ferromagnetic", "kind_of_order_is_decided_in_this_method": false}, "notes_on_the_results": {"notes": ["With 2% less and more volume (steps of 0.02 in ln V), and the shape and atoms relaxed, in the same magnetic order, the pressure changes by +0.89 and −0.72 GPa, which is a bulk modulus of 40.2 GPa. Each 1% of volume changes a by 0.25%, b by 0.43% and c by 0.16%, and the angles too.", "The integral of the spin density's size, which is 0.10 μB per atom, changes by −0.28% when squeezed and by +0.30% when stretched, so d ln m/d ln V is 0.14. The net moment doesn't change.", "Its elastic constants didn't settle whether the structure is mechanically stable, and these results are for it with its symmetry kept.", "The remaining notes are on the crystal's structure and ground state.", "The magnetic order is undecided, since the lowest states are too close to rank with confidence.", "The ground state's Fermi level lies about 0.5 eV below a gap of about 2.0 eV, with 1 hole between them for every 11 atoms."]}, "run_times": {"this_property": ["r²SCAN+rVV10 relaxation in a fixed cell, 9 runs (11 atoms, 640 k-points, spin-polarised): from 30 s (2 steps) to 51 s (5 steps) on 16 vCPUs (AMD EPYC), summing to 6.1 min."]}}